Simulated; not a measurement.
{"formula": "ZrMnAl", "space_group": "Amm2", "property": "relaxed structure and formation energy", "method": {"name": "r²SCAN", "program": "dft", "known_error": "On magnetic metals in our tests, it missed measured formation enthalpies by 0.08 eV per atom and volumes by 2% on average. Its competing phases and elements may have used any of our builds. Put on one zero, their energies agreed within 0.13 meV per atom in nine of ten, but about one magnetic run in fifty ended in another state."}, "notes": ["A learned potential took the relaxation's first steps, and DFT finished it. No distortion of lower symmetry was looked for, except any that an order of spins or orbitals brings, so the crystal may be unstable against one.", "In our tests the cohesive energies of 22 transition metals missed by 0.4 eV per atom on average, and a compound carries its elements' errors in proportion.", "The states at the Fermi level are averaged over about 0.1 eV.", "A label such as Zr1 counts that element's sites, in the structure's order.", "The formation energy is relative to ω-Zr (lower in r²SCAN than its usual form), antiferromagnetic δ-Mn (lower in r²SCAN than its usual form) and fcc Al.", "The relaxed crystal is itself among the listed phases, one from the Materials Project.", "r²SCAN can give a metal moments that are too large, or that the real one lacks, and can choose the wrong order.", "r²SCAN's large moments on Mn made several metals' volumes over 5% too large in our tests."], "caution": "Some of these results are doubtful; see the notes after them.", "structure": {"cell": {"a": 8.558, "b": 5.341, "c": 9.063}, "sites": [["Zr", "4c", 0.1825, 0, 0], ["Zr", "4c", 0.3153, 0, 0.3308], ["Mn", "2a", 0, 0, 0.4956], ["Mn", "2b", 0.5, 0, 0.8309], ["Mn", "4d", 0, 0.2424, 0.2547], ["Al", "4c", 0.244, 0, 0.6664], ["Al", "4e", 0.5, 0.2429, 0.0756]], "relaxed_in": "r²SCAN", "before_relaxation": {"source": "a calculated one from the Materials Project", "space_group": "Amm2", "cell": {"a": 8.454, "b": 5.249, "c": 8.851}, "sites": [["Zr", "4c", 0.1789, 0, 0], ["Zr", "4c", 0.3068, 0, 0.3343], ["Mn", "2a", 0, 0, 0.4944], ["Mn", "2b", 0.5, 0, 0.8361], ["Mn", "4d", 0, 0.2391, 0.2568], ["Al", "4c", 0.2411, 0, 0.6721], ["Al", "4e", 0.5, 0.244, 0.0813]]}}, "values": {"formation_energy_eV_per_atom": -0.416, "energy_above_hull_meV_per_atom": 31, "cohesive_energy_eV_per_atom": 4.59, "band_gap_eV": 0.0, "states_at_fermi_level_per_eV_per_atom": 0.56, "unenhanced_sommerfeld_coefficient_mJ_per_K2_per_mol_of_atoms": 1.33, "density_g_per_cm3": 5.55, "volume_Å3_per_atom": 17.26, "magnetic_order": "ferrimagnetic", "kind_of_order_is_decided_in_this_method": false, "net_moment_μB_per_formula_unit": 1.15, "dimensions_of_bonding": 3, "is_polar": true, "nearest_neighbours_Å": {"Mn–Mn": 2.54, "Mn–Al": 2.57, "Zr–Al": 3.05, "Zr–Mn": 3.05}, "neighbours": {"Zr1": "7 Mn at 3.05 to 3.12 Å, 5 Al (1 at 3.07, 2 at 3.09 and 2 at 3.11 Å) and 4 Zr (1 at 3.12, 1 at 3.21 and 2 at 3.28 Å)", "Zr2": "7 Al at 3.05 to 3.12 Å, 5 Mn (2 at 3.07, 1 at 3.08 and 2 at 3.10 Å) and 4 Zr (1 at 3.16, 1 at 3.21 and 2 at 3.28 Å)", "Mn1 and Mn3": "4 Mn at 2.54 to 2.75 Å, 2 Al at 2.60 to 2.63 Å and 6 Zr at 3.05 to 3.09 Å [icosahedron]", "Mn2": "6 Al (2 at 2.57, 2 at 2.65 and 2 at 2.69 Å) and 6 Zr (4 at 3.10 and 2 at 3.12 Å) [icosahedron]", "Al1": "4 Mn (1 at 2.60, 2 at 2.63 and 1 at 2.65 Å), 2 Al at 2.71 Å and 6 Zr at 3.07 to 3.12 Å [icosahedron]", "Al2": "2 Mn at 2.57 and 2.69 Å, 4 Al (1 at 2.59, 2 at 2.71 and 1 at 2.75 Å) and 6 Zr (2 at 3.05 and 4 at 3.09 Å) [icosahedron]"}, "lowest_mixture_of_other_formulas": [{"formula": "Zr2MnAl3", "space_group": "P6_3/mmc", "share_of_atoms": 0.667, "formation_energy_eV_per_atom": -0.544, "structure_is_from": "OQMD"}, {"formula": "ZrMn2", "space_group": "P6_3/mmc", "share_of_atoms": 0.333, "formation_energy_eV_per_atom": -0.171, "structure_is_from": "the Materials Project"}], "energy_above_that_mixture_meV_per_atom": 3}, "notes_on_the_results": {"notes": ["The hull is built from a list of measured and predicted phases of these elements, in the same method. Most of those were relaxed by a learned potential and then loosely by DFT, which in a few left the potential's cell as it was. Where a further search of such a phase's structure and magnetic order ended lower and lowers the hull, that result counts.", "The crystal lies 31 meV per atom above another structure of this formula, one from our own calculations in space group Cmcm. That structure has a formation energy of −0.447 eV per atom and 17.3 Å³ per atom, and is listed with 12 atoms in its primitive cell. On its own mesh of k-points, that structure's gap is zero in r²SCAN.", "The magnetic order is undecided, since the lowest states are too close to rank with confidence.", "Against the structure on which the magnetic orders were first compared, the lowest one's relaxation strains the crystal by up to 1.0% and shifts atoms by up to 0.09 Å."]}, "run_times": {"relaxation_and_ground_state": ["r²SCAN single point, 2 runs (12 atoms, spin-polarised): 36 s (48 k-points) and 69 s (240 k-points, light settings) on 4 vCPUs (Intel Xeon).", "r²SCAN relaxation, 4 runs (12 atoms, 180 k-points, spin-polarised): from 46 s (6 steps) to 4.9 min (5 steps) on 4 vCPUs, summing to 10 min.", "r²SCAN relaxation, 2 runs (24 atoms, spin-polarised): 6 s (96 k-points, 6 steps) and 6 s (90 k-points, 7 steps) on one H100 GPU.", "r²SCAN single point, 21 runs (spin-polarised): from 35 s (12 atoms, 240 k-points, light settings) to 2.8 min (12 atoms, 500 k-points) on 4 vCPUs, summing to 28 min.", "r²SCAN single point with band energies (12 atoms, 500 k-points, bands at 193 k-points, spin-polarised): 5 s on one H100 GPU.", "Together these used 2.7 vCPU-hours and 16 s of an H100."]}}